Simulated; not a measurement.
{"property": "adsorption energy", "adsorbate": "ZrCl4", "adsorbate_name": "zirconium tetrachloride", "adsorbate_formula": "Cl4Zr", "surface": "bare Nb(110)", "series": ["Adsorption of the compounds MCl4 on bare Nb(110), changing the central atom M", "Adsorption of ZrCl4 on the close-packed faces of bare metals, changing the metal"], "definition": "The energy of the slab with one adsorbate, less those of the relaxed clean slab and the free adsorbate, so that a negative one means binding. It has no zero-point, thermal or spin–orbit term.", "method": "Plane-wave PAW DFT, with a dipole correction and Gaussian smearing of 0.2 eV, extrapolated to none. r²SCAN+rVV10 relaxed the slabs at a cutoff of 570 eV with a Γ-centred 3×3 mesh. rev-vdW-DF2 and vdW-DF2 each relaxed the lowest structure and its references again, with no search of its own (so a looser form may be lower in it) and with the slab scaled to its own lattice, at 510 eV (570 for vdW-DF2). The free adsorbate is in a box, at Γ with 0.01 eV of smearing. The DFT code's cutoffs are the middle of a smooth edge, and its single points have its search for lower electronic states. The slab's runs have no spin.", "slab": "The slab was cut from the bulk crystal, with 4 atomic layers. The lowest 2 are held at the bulk's places. Its cell has 64 Nb, and one adsorbate on one side, which is 0.81 per nm².", "search": "The learned potential PET-MAD with D3 and another learned potential proposed poses from 208 starts and 48 further moves. DFT took a few steps in 10 trials, and went on to relax 4. The search was for the whole molecule, and didn't look for its reactions, whose products may lie much lower. Starts were put in contact, so a barrier may lie between the gas and a structure here.", "known_errors": "Against 16 measured energies of NH₃ and small organic molecules on Cu, Ag, Au and Pt, r²SCAN+rVV10 failed our check. It missed them by 0.22 eV on average (31% of their mean), always binding too strongly, and changes between like cases by 0.22 eV (42%). The other methods' errors in the energies were 11% in rev-vdW-DF2, 34% in vdW-DF2 and 55% in RPBE (4 cases). None of those adsorbates had Cl or Zr. Against the RPA on its own structures, on Cu, Ru, Mo and TiN, r²SCAN+rVV10 bound molecules more strongly by 0.42 eV on average (44%, in 38 cases), and atoms and radicals by 0.45 eV (12%, in 17). rev-vdW-DF2 did so by 21% and 13%. In 70 random cases, two searches that were at least as thorough as this one differed by over 0.05 eV in five (by up to 1.2 eV, or about 50%), and in a sixth only one of them found a minimum with the molecule whole. So a lower structure is missed in a few per cent or more. In 25 cases, 1.3 to 2 times the area moved the energy by 0.02 eV on average (1%), and 0.19 at most. On ten metallic faces two more held layers moved CO's and O's energies by 0.06 eV on average (2%), and by 0.13 at most.", "doubts": ["Some of these results are doubtful; see the notes after them."], "adsorption_energy_eV": {"r²SCAN+rVV10": -4.13, "rev-vdW-DF2": -3.53, "vdW-DF2": -2.32}, "agreement": "The 3 functionals agree on the sign. They span 1.81 eV, or 44% of r²SCAN+rVV10's value.", "in_r²SCAN+rVV10": {"geometry": {"about": "A bond here is a distance within 0.4 Å of the sum of two covalent radii, or 0.3 Å with H.", "binding": "Its Zr is bonded to 5 Nb of the surface; 2 of its Cl are each bonded to 3 Nb of the surface; 2 of its Cl are each bonded to 2 Nb of the surface.", "bonds_to_the_surface": {"adsorbate Zr (which had bonds to 4 Cl) to surface Nb": {"ang": [2.38, 3.43, 3.43, 3.52, 3.52], "bond_index_ICOBI": [1.36, null, null, null, null]}, "adsorbate Cl (which had bonds to 1 Zr) to surface Nb": {"ang": [2.56, 2.56, 2.58, 2.58, 2.69, 2.69, 2.74, 2.74, 2.82, 2.82], "bond_index_ICOBI": [0.33, 0.33, 0.32, 0.32, 0.24, 0.24, 0.24, 0.24, 0.17, 0.17]}}, "height_of_its_lowest_Zr_over_the_outermost_Nb_ang": 1.98, "its_most_changed_bonds_free_and_adsorbed_ang": {"Zr–Cl": [[2.323, 2.826], [2.323, 2.823], [2.323, 2.637], [2.324, 2.636]]}, "largest_move_in_the_slab_but_for_H_ang": {"Nb": 0.37}, "shortest_distance_to_its_periodic_images_ang": 7.09}, "parts_of_the_energy_eV": {"straining_the_slab": 0.9, "straining_the_adsorbate": 5.41, "joining_the_two_in_those_shapes": -10.44}, "rVV10's_term_within_the_whole_eV": -0.79, "bader_charges_e": {"net_on_the_adsorbate's_atoms": -1.75, "at_its_closest_bonds_before_and_after": {"adsorbate Zr (which had bonds to 4 Cl)": [2.35, 1.29], "adsorbate Cl (which had bonds to 1 Zr)": [-0.59, -0.77], "surface Nb": [-0.11, -0.31]}}, "dipole_of_the_free_adsorbate_debye": 0.01, "work_function_clean_and_covered_eV": [4.67, 4.11], "d_band_centre_of_the_clean_site_from_the_fermi_level_eV": {"Nb": 0.98}, "vibrations": {"about": "Harmonic and unscaled. The slab is fixed but for atoms bonded to the adsorbate (unless 6.5 or more times as heavy as their partner), so some modes are partly the slab's. The zero-point change is with all of it fixed. The adsorbed list has only modes with over 12% of their kinetic energy on the adsorbate. Modes against the surface are rough, and those under 100 cm⁻¹ aren't listed.", "free_per_cm": [425, 423, 422, 373, 105, 104, 104], "adsorbed_per_cm": [252, 252, 244, 239, 237, 214, 209, 187, 173, 171, 168, 161, 160, 157, 154, 142, 135, 131, 128, 126, 126, 122, 120, 118, 118, 108, 106], "change_of_zero_point_energy_on_adsorption_eV": 0.01}, "other_relaxed_structures": [{"binding": "Its Zr is bonded to 4 Nb of the surface; 4 of its Cl are each bonded to 3 Nb of the surface.", "closest_bonds": ["adsorbate Zr (which had bonds to 4 Cl) to surface Nb, 2.60 Å", "adsorbate Zr (which had bonds to 4 Cl) to surface Nb, 2.92 Å"], "energy_from_the_same_zero_eV": -4.09}, {"binding": "Its Zr is bonded to 2 Nb of the surface; 1 of its Cl is bonded to 1 Nb of the surface; 1 of its Cl is bonded to 3 Nb of the surface; 2 of its Cl are each bonded to 2 Nb of the surface.", "closest_bonds": ["adsorbate Zr (which had bonds to 4 Cl) to surface Nb, 2.44 Å", "adsorbate Cl (which had bonds to 1 Zr) to surface Nb, 2.54 Å"], "energy_from_the_same_zero_eV": -4.0}, {"binding": "Its Zr is bonded to 4 Nb of the surface; 1 of its Cl is bonded to 1 Nb of the surface; 3 of its Cl are each bonded to 3 Nb of the surface.", "closest_bonds": ["adsorbate Zr (which had bonds to 4 Cl) to surface Nb, 2.62 Å", "adsorbate Zr (which had bonds to 4 Cl) to surface Nb, 3.03 Å"], "energy_from_the_same_zero_eV": -3.99}], "structure": {"about": "In Å, from the slab's nearest atom, with z along the outward normal.", "cell_ang": [[11.411, 0.0, 0.0], [-3.804, 10.758, 0.0], [0.0, 0.0, 28.0]], "adsorbate": ["Zr 0.00 0.01 2.38", "Cl -2.16 -1.46 2.77", "Cl 2.18 -1.80 2.46", "Cl -2.18 1.80 2.46", "Cl 2.16 1.47 2.77"], "nearest_atoms_of_the_slab": ["Nb 0.00 0.00 0.00", "Nb -0.98 2.75 0.41", "Nb 0.98 -2.75 0.41", "Nb -1.79 -2.65 0.51", "Nb 1.79 2.66 0.51", "Nb 2.93 -0.01 0.59", "Nb -2.93 0.01 0.59", "Nb 3.90 -2.74 0.44", "Nb -3.91 2.74 0.44", "Nb 4.71 2.73 0.35", "Nb -4.71 -2.73 0.35"]}}, "as_the_other_functionals_relaxed_it": {"rev-vdW-DF2": {"lattice_longer_by_percent": 0.0, "bond_from_its_Zr_to_Nb_ang": 2.4}, "vdW-DF2": {"lattice_longer_by_percent": 2.6, "binding": "Its Zr is bonded to 1 Nb of the surface; 2 of its Cl are each bonded to 1 Nb of the surface; 2 of its Cl are each bonded to 2 Nb of the surface.", "bond_from_its_Zr_to_Nb_ang": 2.61}}, "orbital_levels_from_the_vacuum_eV": {"about": "An empty level within 1.2 eV of the vacuum is left out.", "r²SCAN+rVV10": {"free_adsorbate": {"highest_filled": -8.67, "lowest_empty": -3.37}}}, "notes_on_the_results": {"doubts": ["It counts as whole, but has 2 Zr–Cl bonds stretched by over 18%, and so has gone part of the way to a reaction."]}, "runs_below": "They are those on the slab with its adsorbate, and any that ran out of memory. The references' had like inputs, and are left out with their warnings. The first steps were stopped after six on purpose, which the DFT code can call a failure.", "run_times": ["relaxations with a learned potential, and not DFT (69 atoms): 36 s on one shared H100.", "search for poses with the learned potential PET-MAD-S 1.6.0 and D3 (69 atoms): 421 s on 16 vCPUs (AMD EPYC).", "r²SCAN+rVV10 first steps from several poses in the DFT code, 3 runs (69 atoms): 649 to 4,850 s each on 8 vCPUs (AMD EPYC, Intel Xeon).", "r²SCAN+rVV10 forces at displaced structures, for vibrations, in the DFT code (69 atoms): 13,282 s on 8 vCPUs (Intel Xeon).", "r²SCAN+rVV10 single point, 4 runs (69 atoms): 171 to 1,726 s each on 16 vCPUs (AMD EPYC, Intel Xeon).", "rev-vdW-DF2 relaxation (69 atoms): 618 s on 8 vCPUs (Intel Xeon).", "rev-vdW-DF2 single point (69 atoms): 143 s on 16 vCPUs (Intel Xeon).", "run in the DFT code that needed more memory: 237 s on 8 vCPUs (Intel Xeon).", "vdW-DF2 relaxation (69 atoms): 508 s on 16 vCPUs (Intel Xeon).", "vdW-DF2 single point (69 atoms): 90 s on 16 vCPUs (Intel Xeon)."]}